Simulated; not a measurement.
{"formula": "La5RhAg4", "space_group": "P4/mmm", "property": "electric field gradients and quadrupole couplings", "method": {"name": "r²SCAN", "program": "dft", "known_error": "In our tests on 74 crystals, 83 quadrupole couplings of various elements lay typically 10% from the measured ones, and within 25% four times in five, though small ones can be far off."}, "notes": ["The gradients are for atoms at rest. Vzz is the tensor's principal value of largest size. A coupling is the size of eQVzz/h, for the isotope's tabulated quadrupole moment Q (Stone, IAEA, INDC(NDS)-0833, 2021). A site's number counts its element's sites in the structure's order."], "caution": "Some of these results are doubtful; see the notes after them.", "structure": {"cell": {"a": 3.725, "c": 19.232}, "sites": [["La", "1a", 0, 0, 0], ["La", "2g", 0, 0, 0.2049], ["La", "2g", 0, 0, 0.4132], ["Rh", "1d", 0.5, 0.5, 0.5], ["Ag", "2h", 0.5, 0.5, 0.1028], ["Ag", "2h", 0.5, 0.5, 0.3061]], "relaxed_in": "r²SCAN", "starting_structure": "a calculated one from the Alexandria database"}, "values": {"sites": {"La1": {"Vzz_1e21_V_per_m2": -3.59, "asymmetry": 0.0, "Vzz_axis": "along c", "isotope": "139La", "quadrupole_coupling_size_MHz": 17.9, "highest_NQR_line_MHz": 3.83}, "La2": {"Vzz_1e21_V_per_m2": -4.57, "asymmetry": 0.0, "Vzz_axis": "along c", "isotope": "139La", "quadrupole_coupling_size_MHz": 22.8, "highest_NQR_line_MHz": 4.88}, "La3": {"Vzz_1e21_V_per_m2": 3.45, "asymmetry": 0.0, "Vzz_axis": "along c (towards a neighbouring La)", "isotope": "139La", "quadrupole_coupling_size_MHz": 17.2, "highest_NQR_line_MHz": 3.69}, "Rh": {"Vzz_1e21_V_per_m2": null}, "Ag1": {"Vzz_1e21_V_per_m2": null}, "Ag2": {"Vzz_1e21_V_per_m2": 0.45, "asymmetry": 0.0}}}, "ground_state": {"method": "r²SCAN", "program": "dft", "energy_above_hull_meV_per_atom": 41, "magnetic_order": "none"}, "notes_on_the_results": {"notes": ["In 10²¹ V/m², Vzz comes out as −0.45 (asymmetry 0.00) at Rh and −0.2 (asymmetry 0.00) at Ag1. That isn't given as a value, since it changes much with the k-points.", "At Ag2, a coarser mesh of k-points may change the gradient by up to a quarter, or by 0.04 × 10²¹ V/m² where it is small."]}, "run_times": {"this_property": ["r²SCAN single point with electric field gradients, 2 runs (10 atoms): 17 s (864 k-points) and 20 s (1,452 k-points) on 16 vCPUs (AMD EPYC)."]}}